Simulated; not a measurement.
{"formula": "(NH4)2Be2NiF8·6H2O", "space_group": "P2_1/c", "property": "electric field gradients and quadrupole couplings", "method": {"name": "r²SCAN+U+rVV10 (U = 2.4 eV on Ni)", "program": "our DFT code", "known_error": "In our tests on 74 crystals, none a known magnet or with a U, 83 quadrupole couplings lay typically 10% from the measured ones, but small ones can be far off, and in four salts with nearly degenerate d orbitals Fe's Mössbauer splittings were mostly 1.6 to 3 times too large."}, "notes": ["The gradients are for atoms at rest. Vzz is the tensor's principal value of largest size. A coupling is the size of eQVzz/h, for the isotope's tabulated quadrupole moment Q (Stone, IAEA, INDC(NDS)-0833, 2021). A site's number counts its element's sites in the structure's order.", "The gradient at Ni is less sure than the known error says. In our repeats of gradients over 0.3 × 10²¹ V/m² that passed our other checks, our DFT code's and VASP's sizes differed by over a quarter at 17 of 48 sites of Ni and 12 of 44 of Ir, against 4% of all others.", "The gradients are those of the magnetic state, whose order, uneven filling of the orbitals or slight distortion can give a site a gradient or an asymmetry that the structure's symmetry forbids. Where it makes a site's atoms differ, the largest is given. An NQR line leaves out the hyperfine field of that order, which would split it.", "Our tests had no ²H, and no ¹⁴N in a molecule. Where water or a CH₃, NH₃ or NH₄ group turns, a measured coupling is an average, and can be far smaller.", "The remaining notes are on the crystal's structure and ground state.", "In our tests on five chlorides and bromides, the gap in r²SCAN with a U was up to 1.5 eV too narrow. We have tested no fluoride, whose gap may be several eV too narrow.", "r²SCAN+U+rVV10 can choose the wrong magnetic order, or give one to a crystal that really has none."], "caution": "The crystal's structure or ground state is in some doubt; see the notes after the results.", "values": {"sites": {"N": {"Vzz_1e21_V_per_m2": -0.38, "asymmetry": 0.15, "Vzz_axis": "towards a neighbouring H", "isotope": "14N", "quadrupole_coupling_size_MHz": 0.186, "highest_NQR_line_MHz": 0.146}, "H1": {"Vzz_1e21_V_per_m2": 3.55, "asymmetry": 0.11, "isotope": "2H", "quadrupole_coupling_size_MHz": 0.245, "highest_NQR_line_MHz": 0.191}, "H2": {"Vzz_1e21_V_per_m2": 3.25, "asymmetry": 0.12, "isotope": "2H", "quadrupole_coupling_size_MHz": 0.225, "highest_NQR_line_MHz": 0.175}, "H3": {"Vzz_1e21_V_per_m2": 3.56, "asymmetry": 0.12, "isotope": "2H", "quadrupole_coupling_size_MHz": 0.246, "highest_NQR_line_MHz": 0.192}, "H4": {"Vzz_1e21_V_per_m2": 2.83, "asymmetry": 0.01, "isotope": "2H", "quadrupole_coupling_size_MHz": 0.196, "highest_NQR_line_MHz": 0.147}, "H5": {"Vzz_1e21_V_per_m2": 3.5, "asymmetry": 0.12, "isotope": "2H", "quadrupole_coupling_size_MHz": 0.242, "highest_NQR_line_MHz": 0.189}, "H6": {"Vzz_1e21_V_per_m2": 3.27, "asymmetry": 0.13, "isotope": "2H", "quadrupole_coupling_size_MHz": 0.226, "highest_NQR_line_MHz": 0.177}, "H7": {"Vzz_1e21_V_per_m2": 3.54, "asymmetry": 0.12, "isotope": "2H", "quadrupole_coupling_size_MHz": 0.245, "highest_NQR_line_MHz": 0.191}, "H8": {"Vzz_1e21_V_per_m2": 2.77, "asymmetry": 0.02, "isotope": "2H", "quadrupole_coupling_size_MHz": 0.192, "highest_NQR_line_MHz": 0.145}, "H9": {"Vzz_1e21_V_per_m2": 2.87, "asymmetry": 0.0, "isotope": "2H", "quadrupole_coupling_size_MHz": 0.199, "highest_NQR_line_MHz": 0.149}, "H10": {"Vzz_1e21_V_per_m2": 2.86, "asymmetry": 0.03, "isotope": "2H", "quadrupole_coupling_size_MHz": 0.198, "highest_NQR_line_MHz": 0.15}, "Be": {"Vzz_1e21_V_per_m2": -0.06, "asymmetry": 0.6, "isotope": "9Be", "quadrupole_coupling_size_MHz": 0.077, "highest_NQR_line_MHz": 0.041}, "Ni": {"Vzz_1e21_V_per_m2": -2.48, "asymmetry": 0.12, "isotope": "61Ni", "quadrupole_coupling_size_MHz": 9.72, "highest_NQR_line_MHz": 4.87}, "O1": {"Vzz_1e21_V_per_m2": -12.9, "asymmetry": 0.75, "isotope": "17O", "quadrupole_coupling_size_MHz": 7.99, "highest_NQR_line_MHz": 2.2}, "O2": {"Vzz_1e21_V_per_m2": -13.2, "asymmetry": 0.76, "isotope": "17O", "quadrupole_coupling_size_MHz": 8.16, "highest_NQR_line_MHz": 2.25}, "O3": {"Vzz_1e21_V_per_m2": -12.8, "asymmetry": 0.7, "isotope": "17O", "quadrupole_coupling_size_MHz": 7.95, "highest_NQR_line_MHz": 2.21}, "F1": {"Vzz_1e21_V_per_m2": 4.78, "asymmetry": 0.13}, "F2": {"Vzz_1e21_V_per_m2": 5.57, "asymmetry": 0.18}, "F3": {"Vzz_1e21_V_per_m2": 4.63, "asymmetry": 0.14}, "F4": {"Vzz_1e21_V_per_m2": 4.97, "asymmetry": 0.31}}}, "structure": {"cell": {"a": 5.924, "b": 12.428, "c": 9.154, "beta": 107.33}, "sites": [["N", "4e", 0.3898, 0.1399, 0.6369], ["H", "4e", 0.0362, 0.1795, 0.8606], ["H", "4e", 0.0442, 0.5925, 0.769], ["H", "4e", 0.1082, 0.1319, 0.2441], ["H", "4e", 0.2444, 0.1621, 0.5483], ["H", "4e", 0.3395, 0.0944, 0.2075], ["H", "4e", 0.3379, 0.6458, 0.539], ["H", "4e", 0.3522, 0.5586, 0.4184], ["H", "4e", 0.356, 0.0685, 0.6838], ["H", "4e", 0.4323, 0.1979, 0.7207], ["H", "4e", 0.5311, 0.1272, 0.5954], ["Be", "4e", 0.2415, 0.6407, 0.0977], ["Ni", "2a", 0, 0, 0], ["O", "4e", 0.0544, 0.1039, 0.8371], ["O", "4e", 0.173, 0.1129, 0.1611], ["O", "4e", 0.3157, 0.5688, 0.5148], ["F", "4e", 0.0035, 0.6841, 0.1141], ["F", "4e", 0.2065, 0.5782, 0.9471], ["F", "4e", 0.3625, 0.5662, 0.2349], ["F", "4e", 0.4155, 0.7346, 0.1029]], "relaxed_in": "r²SCAN+U+rVV10 (U = 2.4 eV on Ni)", "starting_structure": "a calculated one from the Materials Project"}, "ground_state": {"method": "r²SCAN+U+rVV10", "program": "our DFT code", "energy_above_hull_meV_per_atom": 0, "magnetic_order": "ferromagnetic", "kind_of_order_is_decided_in_this_method": false}, "notes_on_the_results": {"notes": ["Among the atoms of N, Vzz lies along 2 different directions.", "By Löwdin's projections, N's p orbital along the axis of Vzz holds 1.42 electrons, and the two across it 1.41 each on average. These counts move charge from anions to cations, so they compare only between sites with like neighbours, and to about 0.03 electron. In our tests an imbalance of under 0.2 electron followed the gradient poorly.", "The remaining notes are on the crystal's structure and ground state.", "The magnetic order is undecided, since the lowest states are too close to rank with confidence."]}, "run_times": {"this_property": ["Our DFT code, r²SCAN+U+rVV10 single point with electric field gradients (78 atoms, 60 k-points, spin-polarised): 2.9 min on 16 vCPUs (Intel Xeon).", "Our DFT code, r²SCAN+U+rVV10 single point (78 atoms, 60 k-points, spin-polarised): 3.1 min on 16 vCPUs (Intel Xeon).", "Together these used 96 vCPU-minutes."]}}